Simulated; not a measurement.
{"formula": "W2MoSe2S4", "space_group": "P-6m2", "property": "infrared spectrum", "method": {"name": "r²SCAN+rVV10, from the harmonic vibrations at Γ and the Born charges, with the response to a field in r²SCAN", "program": "dft", "known_error": "In our tests of r²SCAN on 200 measured infrared and Raman lines of 41 crystals, half of the frequencies were within 1.6% and nine in ten within 7%, soft ones worst, but no intensity was compared with a measurement."}, "notes": ["By symmetry, the optical modes are 4A1′ + 4E″, seen in Raman spectra alone; 4A2″, seen in infrared spectra alone; and 4E′, seen in both Raman and infrared spectra.", "Only a few kinds of bond are examined in naming a mode's motion, so it may also stretch others.", "The lines are at their harmonic, transverse frequencies. Stability away from Γ wasn't calculated. Intensities are areas, averaged over directions and for a mole of the formula as it's written. A relative one has the largest as 100, and is null where symmetry forbids the line. Brackets give the direction of the field that is absorbed. Only the main shares of the kinetic energy are given.", "The values leave out spin–orbit coupling.", "The remaining notes are on the crystal's structure and ground state.", "The gap in r²SCAN+rVV10 is typically 20 to 30% too narrow, by our tests."], "caution": "Some of these results are doubtful; see the notes after them.", "structure": {"cell": {"a": 3.21, "c": 19.655}, "sites": [["W", "2g", 0, 0, 0.327], ["Mo", "1c", "1/3", "2/3", 0], ["Se", "2g", 0, 0, 0.086], ["S", "2h", "1/3", "2/3", 0.2481], ["S", "2h", "1/3", "2/3", 0.4058]], "relaxed_in": "r²SCAN+rVV10", "starting_structure": "a calculated one from the Alexandria database"}, "values": {"infrared_active_lines": 8, "strongest_line_cm-1": 294, "its_intensity_km_per_mol": 97.7, "total_intensity_km_per_mol": 116, "highest_polar_longitudinal_frequency_cm-1": 433, "lines": [{"frequency_cm-1": 5, "symmetry": "E″", "relative_intensity": null, "raman_active": true, "kinetic_energy": "W 74%, S 26%"}, {"frequency_cm-1": 22, "symmetry": "E′ (⊥ c)", "relative_intensity": 0, "raman_active": true, "kinetic_energy": "Se 41%, W 25%, Mo 25%"}, {"frequency_cm-1": 33, "symmetry": "A1′", "relative_intensity": null, "raman_active": true, "kinetic_energy": "W 75%, S 25%"}, {"frequency_cm-1": 37, "symmetry": "A2″ (∥ c)", "relative_intensity": 0, "raman_active": false, "kinetic_energy": "Se 41%, W 25%, Mo 25%"}, {"frequency_cm-1": 172, "symmetry": "E″", "relative_intensity": null, "raman_active": true, "kinetic_energy": "Se 100%"}, {"frequency_cm-1": 248, "symmetry": "A1′", "relative_intensity": null, "raman_active": true, "kinetic_energy": "Se 100%", "motion": "stretches Mo–Se"}, {"frequency_cm-1": 292, "symmetry": "E″", "relative_intensity": null, "raman_active": true, "kinetic_energy": "S 100%", "motion": "stretches W–S"}, {"frequency_cm-1": 293, "symmetry": "E′ (⊥ c)", "relative_intensity": 0, "raman_active": true, "kinetic_energy": "S 100%", "motion": "stretches W–S"}, {"frequency_cm-1": 294, "symmetry": "E′ (⊥ c)", "relative_intensity": 100, "raman_active": true, "kinetic_energy": "Mo 62%, Se 38%", "motion": "stretches Mo–Se"}, {"frequency_cm-1": 349, "symmetry": "E″", "relative_intensity": null, "raman_active": true, "kinetic_energy": "S 74%, W 26%", "motion": "stretches W–S"}, {"frequency_cm-1": 350, "symmetry": "E′ (⊥ c)", "relative_intensity": 11, "raman_active": true, "kinetic_energy": "S 74%, W 26%", "motion": "stretches W–S"}, {"frequency_cm-1": 362, "symmetry": "A2″ (∥ c)", "relative_intensity": 4, "raman_active": false, "kinetic_energy": "Mo 62%, Se 38%", "motion": "stretches Mo–Se"}, {"frequency_cm-1": 420, "symmetry": "A2″ (∥ c)", "relative_intensity": 0, "raman_active": false, "kinetic_energy": "S 100%", "motion": "stretches W–S"}, {"frequency_cm-1": 422, "symmetry": "A1′", "relative_intensity": null, "raman_active": true, "kinetic_energy": "S 100%", "motion": "stretches W–S"}, {"frequency_cm-1": 432, "symmetry": "A2″ (∥ c)", "relative_intensity": 4, "raman_active": false, "kinetic_energy": "S 74%, W 26%", "motion": "stretches W–S"}, {"frequency_cm-1": 434, "symmetry": "A1′", "relative_intensity": null, "raman_active": true, "kinetic_energy": "S 75%, W 25%", "motion": "stretches W–S"}]}, "ground_state": {"method": "r²SCAN+rVV10", "program": "dft", "energy_above_hull_meV_per_atom": 20, "magnetic_order": "none"}, "notes_on_the_results": {"notes": ["The Born charges, as means over directions and each element's atoms, are −0.34 for W, −1.32 for Mo, 0.65 for Se and 0.17 for S. A line's dipole needn't follow from the mean Born charges, since their principal values run from −1.73 to −0.49 for Mo and from 0.23 to 0.86 for Se.", "The lowest vibration at Γ, at 5 cm⁻¹, is too near zero to tell whether the crystal would distort.", "In this method a strain lowers the structure's energy, so it is mechanically unstable, and these values are for it undistorted."]}, "run_times": {"this_property": ["r²SCAN+rVV10 finite-difference Γ-point phonons with their ground state (9 atoms, 200 k-points): 46 s on 16 vCPUs (AMD EPYC).", "r²SCAN DFPT permittivity and Born charges with their ground state (9 atoms, 200 k-points, further k-points of its own for the field's response): 25 s on 16 vCPUs (AMD EPYC).", "Together these used 19 vCPU-minutes."]}}